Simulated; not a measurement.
{"formula": "Ca3Au4Al2", "space_group": "C2/m", "property": "Mössbauer parameters", "of": {"nucleus": "197Au"}, "method": {"name": "r²SCAN", "program": "dft", "known_error": "Those of linear gold(I) were 11 to 38% too small, and those of square-planar gold(III) up to 1.9 mm/s off, most of all where the measured one is near zero."}, "notes": ["Spin–orbit coupling is left out, which can move the gradients at and beside Au. In our tests it moved some heavy elements' by next to nothing, and Bi's in Bi₂Se₃ by over half.", "The line was fitted to shifts from −1.47 to +2.45 mm/s, so one outside that range may be further off."], "values": {"sites": {"Au1": {"isomer_shift_mm_per_s": null, "quadrupole_splitting_mm_per_s": -2.19, "Vzz_1e21_V_per_m2": -19.4, "asymmetry": 0.62, "Vzz_axis": "along b"}, "Au2": {"isomer_shift_mm_per_s": null, "quadrupole_splitting_mm_per_s": 3.64, "Vzz_1e21_V_per_m2": 32.2, "asymmetry": 0.65, "Vzz_axis": "at 82° to its shortest bond (to Al)"}}}, "structure": {"cell": {"a": 11.108, "b": 4.489, "c": 8.715, "beta": 113.47}, "sites": [["Ca", "2a", 0, 0, 0], ["Ca", "4i", 0.3678, 0, 0.3036], ["Au", "4i", 0.0924, 0, 0.4153], ["Au", "4i", 0.2809, 0, 0.9196], ["Al", "4i", 0.332, 0, 0.6584]], "relaxed_in": "r²SCAN", "starting_structure": "a calculated one from the Alexandria database"}, "ground_state": {"method": "r²SCAN", "program": "dft", "energy_above_hull_meV_per_atom": 6, "magnetic_order": "none"}, "notes_on_the_results": {"notes": ["The parameters are for atoms at rest. Velocities are for the γ ray of 77.3 keV. The splitting has the sign of eQVzz, for the ground level's tabulated quadrupole moment Q of +547 mb (Stone, IAEA, INDC(NDS)-0833, 2021). A site's number counts its element's sites in the structure's order.", "At Au1 the isomer shift comes out as +5.38 mm/s.", "At Au2 the isomer shift comes out as +6.01 mm/s.", "By Löwdin's projections in the DFT code, Au1's d orbitals hold 9.62 electrons, and dxy + dx²−y² − (dxz + dyz)/2 − dz² is +0.04, with z along the axis of Vzz; Au2's d orbitals hold 9.68 electrons, and dxy + dx²−y² − (dxz + dyz)/2 − dz² is −0.04, with z along the axis of Vzz. These counts move charge from anions to cations, so they compare only between sites with like neighbours, and to about 0.03 electron. A positive imbalance makes Vzz more positive, but uneven p orbitals, which aren't counted, often outweigh it.", "The isomer shift is against a source in Pt, from the density at the nucleus by a straight line that is fitted to the measured shifts of 12 sites. It misses those by nearly a fifth of their range, so the shift isn't given as a value."]}, "run_times": {"this_property": ["r²SCAN single point with electric field gradients (9 atoms, 2,112 k-points): 52 s on 16 vCPUs (Intel Xeon).", "r²SCAN single point with electric field gradients on a coarser k-mesh as a check (9 atoms, 980 k-points): 73 s on 4 vCPUs (Intel Xeon).", "r²SCAN single point (9 atoms, 480 k-points): 13 s on 16 vCPUs (AMD EPYC).", "Together these used 22 vCPU-minutes."]}}